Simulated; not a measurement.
{"formula": "KAgBeF5", "space_group": "C2/c", "property": "a calculation that gave no result", "of": {"calculation": "magnetocrystalline anisotropy", "settings": {"functional": "r2SCAN", "self-consistent": false}}, "method": {"name": "magnetocrystalline anisotropy, for the crystal as relaxed in r²SCAN", "program": "dft"}, "notes": ["The remaining notes are on the crystal's structure and ground state.", "r²SCAN can choose the wrong magnetic order, or give one to a crystal that really has none."], "caution": "The crystal's structure or ground state is in some doubt; see the notes after the results.", "structure": {"cell": {"a": 6.881, "b": 9.857, "c": 7.521, "beta": 115.95}, "sites": [["K", "4e", 0, 0.3363, 0.25], ["Ag", "4a", 0, 0, 0], ["Be", "4e", 0, 0.6771, 0.25], ["F", "4e", 0, 0.0766, 0.25], ["F", "8f", 0.0961, 0.2387, 0.6368], ["F", "8f", 0.1745, 0.424, 0.9049]], "relaxed_in": "r²SCAN", "starting_structure": "a calculated one from the Alexandria database"}, "ground_state": {"method": "r²SCAN", "program": "dft", "energy_above_hull_meV_per_atom": 27, "magnetic_order": "antiferromagnetic"}, "notes_on_the_results": {"notes": ["The anisotropy is not settled, since second variation couldn't be solved, and self-consistent runs alone aren't made for an order of so low a symmetry. The finest k-mesh has 45 points, with a smearing of 0.05 eV.", "The remaining notes are on the crystal's structure and ground state.", "Without a U, the gap in r²SCAN of a compound with moments on an open d shell can be several times too narrow."]}, "run_times": {"this_calculation": ["r²SCAN single point with force-theorem magnetic anisotropy, stopped by an error (16 atoms, 45 k-points, spin-polarised): 35 s on 16 vCPUs (Intel Xeon).", "r²SCAN single point (16 atoms, 45 k-points, spin-polarised): 16 s on 16 vCPUs (Intel Xeon).", "pymatgen, Ewald sums of magnetic dipoles: 1 s on 4 vCPUs (Intel Xeon).", "Together these used 14 vCPU-minutes."]}}